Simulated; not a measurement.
{"series": "on hydroxylated wurtzite ZnO(0001), with 5.6 bridging OH per nm²: first a precursor of Sn binds at O–H and loses NMe₂ as HNMe₂; and in this step H₂O replaces the grafted group's NMe₂ with OH, releasing HNMe₂", "what_changes": "the rest of the precursor", "about": "These values are gathered from the members' own records, and the series may have further members that aren't given here. A pair of members is compared in the methods that have both. The methods disagree on it if two put it in opposite orders, each by more than any stated margin, and it's otherwise too close to tell if one is within that margin. Signs are counted likewise. A percentage is null where the mean size is within the margin. Agreement between methods doesn't show that they're right.", "quantities": [{"quantity": "the barrier from the lowest earlier minimum on the surface to the saddle, in eV", "methods_and_checks": ["Plane-wave PAW DFT on slabs in the DFT code, with no zero-point terms. A learned potential proposed the structures, r²SCAN+rVV10 converged them, and any other method is a single point on those. This sort of step missed our check against measurements. Against 4 measured apparent activation energies, of silanes with silica's OH and of water with Al–CH₃, with zero-point terms added, r²SCAN+rVV10 was off by 0.27 eV on average (31% of their mean size), and too low in 2. On the same structures the error was 0.26 eV (30%) in HSE06-D3(BJ), 0.28 eV (33%) in rev-vdW-DF2, 0.48 eV (56%) in RPBE. Of 5 differences over 0.3 eV between those cases, r²SCAN+rVV10 had the right sign in 3, and was off by 0.45 eV (55%) on average. One reference was measured in supercritical CO₂, and one is our slope through two measured rates. No barrier of a metal precursor, or on a nitride, was checked. As a rough test of energies, one molecule's ligand exchanges in r²SCAN+rVV10 released this share of a whole cycle's measured heat, which includes the film's condensation: 72% for Al₂O₃. RPBE has no dispersion term, so can put a state that dispersion binds, as it does a large adsorbed molecule, far too high. The methods' agreement is therefore also counted without it."], "members": [{"member": "Sn(NMe₂)₄", "note": "Its own record lists a doubt. It counts from the gas bound at another site.", "r²SCAN+rVV10": 1.21, "HSE06-D3(BJ)": 1.35, "rev-vdW-DF2": 1.23, "RPBE": 1.02}, {"member": "Sn(iPr)(NMe₂)₃", "note": "Its own record lists a doubt. It counts from the gas bound at another site.", "r²SCAN+rVV10": 1.13, "HSE06-D3(BJ)": 1.22, "rev-vdW-DF2": 1.01, "RPBE": 0.66, "ωB97M-V": 1.12}, {"member": "Sn(tBu)(NMe₂)₃", "note": "Its own record lists a doubt. Its largest rise ends at a product far above its lowest. Its saddle is very loose, or another motion's.", "r²SCAN+rVV10": 0.91, "HSE06-D3(BJ)": 0.86, "rev-vdW-DF2": 0.67, "RPBE": 0.36, "ωB97M-V": 0.96}, {"member": "SnMe(NMe₂)₃", "note": "Its own record lists a doubt. Its barrier is out of a deeper well, in which a bond has already changed.", "r²SCAN+rVV10": 1.15, "HSE06-D3(BJ)": 1.23, "rev-vdW-DF2": 1.32, "RPBE": 1.3}], "agreement": {"margin": 0.03, "all methods but RPBE": {"on_each_member's_sign": {"agree": 4, "disagree": 0}, "on_each_pair's_order": {"agree": 4, "disagree": 1, "too_close_to_tell": 1}}, "all methods": {"on_each_member's_sign": {"agree": 4, "disagree": 0}, "on_each_pair's_order": {"agree": 4, "disagree": 1, "too_close_to_tell": 1}}, "HSE06-D3(BJ) against r²SCAN+rVV10": {"on_each_member's_sign": {"agree": 4, "disagree": 0}, "on_each_pair's_order": {"agree": 5, "disagree": 0, "too_close_to_tell": 1}, "mean_difference": 0.065, "mean_absolute_difference_as_percent_of_the_mean_size": 8.2, "mean_absolute_difference_in_changes_between_members_as_percent_of_their_mean_size": 63.0}, "rev-vdW-DF2 against r²SCAN+rVV10": {"on_each_member's_sign": {"agree": 4, "disagree": 0}, "on_each_pair's_order": {"agree": 4, "disagree": 1, "too_close_to_tell": 1}, "mean_difference": -0.0425, "mean_absolute_difference_as_percent_of_the_mean_size": 12.5, "mean_absolute_difference_in_changes_between_members_as_percent_of_their_mean_size": 148.9}, "ωB97M-V against r²SCAN+rVV10": {"on_each_member's_sign": {"agree": 2, "disagree": 0}, "on_each_pair's_order": {"agree": 1, "disagree": 0}, "mean_difference": 0.02, "mean_absolute_difference_as_percent_of_the_mean_size": 2.9, "mean_absolute_difference_in_changes_between_members_as_percent_of_their_mean_size": 27.3}, "RPBE against r²SCAN+rVV10": {"on_each_member's_sign": {"agree": 4, "disagree": 0}, "on_each_pair's_order": {"agree": 4, "disagree": 1, "too_close_to_tell": 1}, "mean_difference": -0.265, "mean_absolute_difference_as_percent_of_the_mean_size": 30.9, "mean_absolute_difference_in_changes_between_members_as_percent_of_their_mean_size": 258.7}}}, {"quantity": "the largest rise on the whole way from the reactants to the products, any desorption included, in eV", "methods_and_checks": ["Plane-wave PAW DFT on slabs in the DFT code, with no zero-point terms. A learned potential proposed the structures, r²SCAN+rVV10 converged them, and any other method is a single point on those. This sort of step missed our check against measurements. Against 4 measured apparent activation energies, of silanes with silica's OH and of water with Al–CH₃, with zero-point terms added, r²SCAN+rVV10 was off by 0.27 eV on average (31% of their mean size), and too low in 2. On the same structures the error was 0.26 eV (30%) in HSE06-D3(BJ), 0.28 eV (33%) in rev-vdW-DF2, 0.48 eV (56%) in RPBE. Of 5 differences over 0.3 eV between those cases, r²SCAN+rVV10 had the right sign in 3, and was off by 0.45 eV (55%) on average. One reference was measured in supercritical CO₂, and one is our slope through two measured rates. No barrier of a metal precursor, or on a nitride, was checked. As a rough test of energies, one molecule's ligand exchanges in r²SCAN+rVV10 released this share of a whole cycle's measured heat, which includes the film's condensation: 72% for Al₂O₃. RPBE has no dispersion term, so can put a state that dispersion binds, as it does a large adsorbed molecule, far too high. The methods' agreement is therefore also counted without it."], "members": [{"member": "Sn(NMe₂)₄", "note": "Its own record lists a doubt. It counts from the gas bound at another site.", "r²SCAN+rVV10": 1.21, "HSE06-D3(BJ)": 1.35, "rev-vdW-DF2": 1.23, "RPBE": 1.02}, {"member": "Sn(iPr)(NMe₂)₃", "note": "Its own record lists a doubt. It counts from the gas bound at another site.", "r²SCAN+rVV10": 1.13, "HSE06-D3(BJ)": 1.22, "rev-vdW-DF2": 1.01, "RPBE": 0.66, "ωB97M-V": 1.12}, {"member": "Sn(tBu)(NMe₂)₃", "note": "Its own record lists a doubt. Its largest rise ends at a product far above its lowest.", "r²SCAN+rVV10": 1.36, "HSE06-D3(BJ)": 1.24, "rev-vdW-DF2": 1.07, "RPBE": 0.36, "ωB97M-V": 1.36}, {"member": "SnMe(NMe₂)₃", "note": "Its own record lists a doubt. Its barrier is out of a deeper well, in which a bond has already changed.", "r²SCAN+rVV10": 1.15, "HSE06-D3(BJ)": 1.23, "rev-vdW-DF2": 1.32, "RPBE": 1.3}], "agreement": {"margin": 0.03, "all methods but RPBE": {"on_each_member's_sign": {"agree": 4, "disagree": 0}, "on_each_pair's_order": {"agree": 1, "disagree": 3, "too_close_to_tell": 2}}, "all methods": {"on_each_member's_sign": {"agree": 4, "disagree": 0}, "on_each_pair's_order": {"agree": 1, "disagree": 4, "too_close_to_tell": 1}}, "HSE06-D3(BJ) against r²SCAN+rVV10": {"on_each_member's_sign": {"agree": 4, "disagree": 0}, "on_each_pair's_order": {"agree": 2, "disagree": 1, "too_close_to_tell": 3}, "mean_difference": 0.0475, "mean_absolute_difference_as_percent_of_the_mean_size": 8.9, "mean_absolute_difference_in_changes_between_members_as_percent_of_their_mean_size": 105.3}, "rev-vdW-DF2 against r²SCAN+rVV10": {"on_each_member's_sign": {"agree": 4, "disagree": 0}, "on_each_pair's_order": {"agree": 2, "disagree": 3, "too_close_to_tell": 1}, "mean_difference": -0.055, "mean_absolute_difference_as_percent_of_the_mean_size": 12.4, "mean_absolute_difference_in_changes_between_members_as_percent_of_their_mean_size": 202.7}, "ωB97M-V against r²SCAN+rVV10": {"on_each_member's_sign": {"agree": 2, "disagree": 0}, "on_each_pair's_order": {"agree": 1, "disagree": 0}, "mean_difference": -0.005, "mean_absolute_difference_as_percent_of_the_mean_size": 0.4, "mean_absolute_difference_in_changes_between_members_as_percent_of_their_mean_size": 4.3}, "RPBE against r²SCAN+rVV10": {"on_each_member's_sign": {"agree": 4, "disagree": 0}, "on_each_pair's_order": {"agree": 1, "disagree": 4, "too_close_to_tell": 1}, "mean_difference": -0.377, "mean_absolute_difference_as_percent_of_the_mean_size": 37.3, "mean_absolute_difference_in_changes_between_members_as_percent_of_their_mean_size": 497.3}}}, {"quantity": "the saddle's energy from the gas, in eV", "methods_and_checks": ["Plane-wave PAW DFT on slabs in the DFT code, with no zero-point terms. A learned potential proposed the structures, r²SCAN+rVV10 converged them, and any other method is a single point on those. This sort of step missed our check against measurements. Against 4 measured apparent activation energies, of silanes with silica's OH and of water with Al–CH₃, with zero-point terms added, r²SCAN+rVV10 was off by 0.27 eV on average (31% of their mean size), and too low in 2. On the same structures the error was 0.26 eV (30%) in HSE06-D3(BJ), 0.28 eV (33%) in rev-vdW-DF2, 0.48 eV (56%) in RPBE. Of 5 differences over 0.3 eV between those cases, r²SCAN+rVV10 had the right sign in 3, and was off by 0.45 eV (55%) on average. One reference was measured in supercritical CO₂, and one is our slope through two measured rates. No barrier of a metal precursor, or on a nitride, was checked. As a rough test of energies, one molecule's ligand exchanges in r²SCAN+rVV10 released this share of a whole cycle's measured heat, which includes the film's condensation: 72% for Al₂O₃. RPBE has no dispersion term, so can put a state that dispersion binds, as it does a large adsorbed molecule, far too high. The methods' agreement is therefore also counted without it."], "members": [{"member": "Sn(NMe₂)₄", "note": "Its own record lists a doubt.", "r²SCAN+rVV10": -0.08, "HSE06-D3(BJ)": 0.07, "rev-vdW-DF2": 0.07, "RPBE": 0.4}, {"member": "Sn(iPr)(NMe₂)₃", "note": "Its own record lists a doubt.", "r²SCAN+rVV10": -0.06, "HSE06-D3(BJ)": 0.05, "rev-vdW-DF2": -0.04, "RPBE": 0.12, "ωB97M-V": 0.07}, {"member": "Sn(tBu)(NMe₂)₃", "note": "Its own record lists a doubt. Its largest rise ends at a product far above its lowest. Its saddle is very loose, or another motion's.", "r²SCAN+rVV10": -0.05, "HSE06-D3(BJ)": 0.02, "rev-vdW-DF2": -0.1, "RPBE": 0.16, "ωB97M-V": 0.04}, {"member": "SnMe(NMe₂)₃", "note": "Its own record lists a doubt. Its barrier is out of a deeper well, in which a bond has already changed.", "r²SCAN+rVV10": -0.61, "HSE06-D3(BJ)": -0.49, "rev-vdW-DF2": -0.46, "RPBE": -0.18}], "agreement": {"margin": 0.03, "all methods but RPBE": {"on_each_member's_sign": {"agree": 1, "disagree": 3}, "on_each_pair's_order": {"agree": 3, "disagree": 0, "too_close_to_tell": 3}}, "all methods": {"on_each_member's_sign": {"agree": 1, "disagree": 3}, "on_each_pair's_order": {"agree": 3, "disagree": 1, "too_close_to_tell": 2}}, "HSE06-D3(BJ) against r²SCAN+rVV10": {"on_each_member's_sign": {"agree": 1, "disagree": 2, "too_close_to_tell": 1}, "on_each_pair's_order": {"agree": 3, "disagree": 0, "too_close_to_tell": 3}, "mean_difference": 0.113, "mean_absolute_difference_as_percent_of_the_mean_size": 56.2, "mean_absolute_difference_in_changes_between_members_as_percent_of_their_mean_size": 14.7}, "rev-vdW-DF2 against r²SCAN+rVV10": {"on_each_member's_sign": {"agree": 3, "disagree": 1}, "on_each_pair's_order": {"agree": 3, "disagree": 0, "too_close_to_tell": 3}, "mean_difference": 0.0675, "mean_absolute_difference_as_percent_of_the_mean_size": 46.2, "mean_absolute_difference_in_changes_between_members_as_percent_of_their_mean_size": 42.9}, "ωB97M-V against r²SCAN+rVV10": {"on_each_member's_sign": {"agree": 0, "disagree": 2}, "on_each_pair's_order": {"agree": 0, "disagree": 0, "too_close_to_tell": 1}, "mean_difference": 0.11, "mean_absolute_difference_as_percent_of_the_mean_size": 200.0, "mean_absolute_difference_in_changes_between_members_as_percent_of_their_mean_size": null}, "RPBE against r²SCAN+rVV10": {"on_each_member's_sign": {"agree": 1, "disagree": 3}, "on_each_pair's_order": {"agree": 3, "disagree": 0, "too_close_to_tell": 3}, "mean_difference": 0.325, "mean_absolute_difference_as_percent_of_the_mean_size": 162.5, "mean_absolute_difference_in_changes_between_members_as_percent_of_their_mean_size": 65.9}}}, {"quantity": "the adsorption energy, in eV", "methods_and_checks": ["Plane-wave PAW DFT on slabs in the DFT code, with no zero-point terms. A learned potential proposed the structures, r²SCAN+rVV10 converged them, and any other method is a single point on those. This sort of step missed our check against measurements. Against 4 measured apparent activation energies, of silanes with silica's OH and of water with Al–CH₃, with zero-point terms added, r²SCAN+rVV10 was off by 0.27 eV on average (31% of their mean size), and too low in 2. On the same structures the error was 0.26 eV (30%) in HSE06-D3(BJ), 0.28 eV (33%) in rev-vdW-DF2, 0.48 eV (56%) in RPBE. Of 5 differences over 0.3 eV between those cases, r²SCAN+rVV10 had the right sign in 3, and was off by 0.45 eV (55%) on average. One reference was measured in supercritical CO₂, and one is our slope through two measured rates. No barrier of a metal precursor, or on a nitride, was checked. As a rough test of energies, one molecule's ligand exchanges in r²SCAN+rVV10 released this share of a whole cycle's measured heat, which includes the film's condensation: 72% for Al₂O₃. RPBE has no dispersion term, so can put a state that dispersion binds, as it does a large adsorbed molecule, far too high. The methods' agreement is therefore also counted without it."], "members": [{"member": "Sn(NMe₂)₄", "note": "Its own record lists a doubt. In its adsorbed state a bond of the surface's own has already changed.", "r²SCAN+rVV10": -1.3, "HSE06-D3(BJ)": -1.28, "rev-vdW-DF2": -1.16, "RPBE": -0.62}, {"member": "Sn(iPr)(NMe₂)₃", "note": "Its own record lists a doubt. In its adsorbed state a bond of the surface's own has already changed.", "r²SCAN+rVV10": -1.19, "HSE06-D3(BJ)": -1.17, "rev-vdW-DF2": -1.05, "RPBE": -0.54, "ωB97M-V": -1.05}, {"member": "Sn(tBu)(NMe₂)₃", "note": "Its own record lists a doubt. Its largest rise ends at a product far above its lowest.", "r²SCAN+rVV10": -0.96, "HSE06-D3(BJ)": -0.85, "rev-vdW-DF2": -0.77, "RPBE": -0.2, "ωB97M-V": -0.92}, {"member": "SnMe(NMe₂)₃", "note": "Its own record lists a doubt. In its adsorbed state a bond of the surface's own has already changed. Its barrier is out of a deeper well, in which a bond has already changed.", "r²SCAN+rVV10": -1.34, "HSE06-D3(BJ)": -1.28, "rev-vdW-DF2": -1.22, "RPBE": -0.66}], "agreement": {"margin": 0.03, "all methods but RPBE": {"on_each_member's_sign": {"agree": 4, "disagree": 0}, "on_each_pair's_order": {"agree": 5, "disagree": 0, "too_close_to_tell": 1}}, "all methods": {"on_each_member's_sign": {"agree": 4, "disagree": 0}, "on_each_pair's_order": {"agree": 5, "disagree": 0, "too_close_to_tell": 1}}, "HSE06-D3(BJ) against r²SCAN+rVV10": {"on_each_member's_sign": {"agree": 4, "disagree": 0}, "on_each_pair's_order": {"agree": 5, "disagree": 0, "too_close_to_tell": 1}, "mean_difference": 0.0525, "mean_absolute_difference_as_percent_of_the_mean_size": 4.4, "mean_absolute_difference_in_changes_between_members_as_percent_of_their_mean_size": 24.8}, "rev-vdW-DF2 against r²SCAN+rVV10": {"on_each_member's_sign": {"agree": 4, "disagree": 0}, "on_each_pair's_order": {"agree": 6, "disagree": 0}, "mean_difference": 0.148, "mean_absolute_difference_as_percent_of_the_mean_size": 12.3, "mean_absolute_difference_in_changes_between_members_as_percent_of_their_mean_size": 16.8}, "ωB97M-V against r²SCAN+rVV10": {"on_each_member's_sign": {"agree": 2, "disagree": 0}, "on_each_pair's_order": {"agree": 1, "disagree": 0}, "mean_difference": 0.09, "mean_absolute_difference_as_percent_of_the_mean_size": 8.4, "mean_absolute_difference_in_changes_between_members_as_percent_of_their_mean_size": 43.5}, "RPBE against r²SCAN+rVV10": {"on_each_member's_sign": {"agree": 4, "disagree": 0}, "on_each_pair's_order": {"agree": 6, "disagree": 0}, "mean_difference": 0.693, "mean_absolute_difference_as_percent_of_the_mean_size": 57.8, "mean_absolute_difference_in_changes_between_members_as_percent_of_their_mean_size": 26.4}}}, {"quantity": "the reaction energy, in eV", "methods_and_checks": ["Plane-wave PAW DFT on slabs in the DFT code, with no zero-point terms. A learned potential proposed the structures, r²SCAN+rVV10 converged them, and any other method is a single point on those. This sort of step missed our check against measurements. Against 4 measured apparent activation energies, of silanes with silica's OH and of water with Al–CH₃, with zero-point terms added, r²SCAN+rVV10 was off by 0.27 eV on average (31% of their mean size), and too low in 2. On the same structures the error was 0.26 eV (30%) in HSE06-D3(BJ), 0.28 eV (33%) in rev-vdW-DF2, 0.48 eV (56%) in RPBE. Of 5 differences over 0.3 eV between those cases, r²SCAN+rVV10 had the right sign in 3, and was off by 0.45 eV (55%) on average. One reference was measured in supercritical CO₂, and one is our slope through two measured rates. No barrier of a metal precursor, or on a nitride, was checked. As a rough test of energies, one molecule's ligand exchanges in r²SCAN+rVV10 released this share of a whole cycle's measured heat, which includes the film's condensation: 72% for Al₂O₃. RPBE has no dispersion term, so can put a state that dispersion binds, as it does a large adsorbed molecule, far too high. The methods' agreement is therefore also counted without it."], "members": [{"member": "Sn(NMe₂)₄", "note": "Its own record lists a doubt.", "r²SCAN+rVV10": -0.81, "HSE06-D3(BJ)": -0.81, "rev-vdW-DF2": -0.86, "RPBE": -1.57}, {"member": "Sn(iPr)(NMe₂)₃", "note": "Its own record lists a doubt.", "r²SCAN+rVV10": -0.89, "HSE06-D3(BJ)": -0.94, "rev-vdW-DF2": -1.08, "RPBE": -1.99, "ωB97M-V": -0.83}, {"member": "Sn(tBu)(NMe₂)₃", "note": "Its own record lists a doubt. Its largest rise ends at a product far above its lowest.", "r²SCAN+rVV10": -0.74, "HSE06-D3(BJ)": -0.79, "rev-vdW-DF2": -0.88, "RPBE": -1.88, "ωB97M-V": -0.67}, {"member": "SnMe(NMe₂)₃", "note": "Its own record lists a doubt. Its barrier is out of a deeper well, in which a bond has already changed.", "r²SCAN+rVV10": -0.78, "HSE06-D3(BJ)": -0.7, "rev-vdW-DF2": -0.7, "RPBE": -1.06}], "agreement": {"margin": 0.03, "all methods but RPBE": {"on_each_member's_sign": {"agree": 4, "disagree": 0}, "on_each_pair's_order": {"agree": 3, "disagree": 1, "too_close_to_tell": 2}}, "all methods": {"on_each_member's_sign": {"agree": 4, "disagree": 0}, "on_each_pair's_order": {"agree": 3, "disagree": 2, "too_close_to_tell": 1}}, "HSE06-D3(BJ) against r²SCAN+rVV10": {"on_each_member's_sign": {"agree": 4, "disagree": 0}, "on_each_pair's_order": {"agree": 3, "disagree": 1, "too_close_to_tell": 2}, "mean_difference": -0.005, "mean_absolute_difference_as_percent_of_the_mean_size": 5.6, "mean_absolute_difference_in_changes_between_members_as_percent_of_their_mean_size": 91.7}, "rev-vdW-DF2 against r²SCAN+rVV10": {"on_each_member's_sign": {"agree": 4, "disagree": 0}, "on_each_pair's_order": {"agree": 3, "disagree": 1, "too_close_to_tell": 2}, "mean_difference": -0.075, "mean_absolute_difference_as_percent_of_the_mean_size": 14.3, "mean_absolute_difference_in_changes_between_members_as_percent_of_their_mean_size": 187.5}, "ωB97M-V against r²SCAN+rVV10": {"on_each_member's_sign": {"agree": 2, "disagree": 0}, "on_each_pair's_order": {"agree": 1, "disagree": 0}, "mean_difference": 0.065, "mean_absolute_difference_as_percent_of_the_mean_size": 8.0, "mean_absolute_difference_in_changes_between_members_as_percent_of_their_mean_size": 6.7}, "RPBE against r²SCAN+rVV10": {"on_each_member's_sign": {"agree": 4, "disagree": 0}, "on_each_pair's_order": {"agree": 3, "disagree": 2, "too_close_to_tell": 1}, "mean_difference": -0.82, "mean_absolute_difference_as_percent_of_the_mean_size": 101.9, "mean_absolute_difference_in_changes_between_members_as_percent_of_their_mean_size": 608.3}}}]}